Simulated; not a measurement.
{"material": "amorphous Sb₃₃Ge₂₆As₁₁Te₃₀", "family": "selector and phase-change alloys", "design": {"base": "Sb", "second": "Te", "second_percent": 30, "third": "As", "third_percent": 11, "fourth": "Ge", "fourth_percent": 26}, "nominal_atomic_percent": {"As": 11.0, "Ge": 26.0, "Sb": 33.0, "Te": 30.0}, "method": "One cell of this glass, which learned potentials quenched from the melt and DFT then relaxed. One cell's values scatter about the glass's. The melts were cooled under a load, which was chosen to bring six trial glasses near their measured densities. So fast a quench leaves more disorder than a real glass has, and the composition may really crystallise or unmix. VASP then calculated the cells in r²SCAN+rVV10 at one k-point, without spin. A cell counts as relaxed if no force is over 0.15 eV/Å. A learned potential proposes how the ions follow a strain or a field, and directions in which it slides are pinned. That can leave one cell's modulus a fifth too high. The moduli are Voigt's averages, an upper bound. Neighbours are counted within 0.4 Å of the sum of their covalent radii but not across four-membered rings, and their means are over the atoms. The mean bond length averages each kind of bond's median. The formation energy is from the elements' crystals and molecules, whose runs had their own cutoff and k-meshes, with no correction. The electrons' responses are plain r²SCAN's. The spectrum is of independent electrons on a finer mesh, with the empty bands raised by HSE06's shift. Tauc's line is fitted where α is 100,000 to 400,000 per cm. The index is at 1550 nm, from that spectrum alone. The index leaves out the defects' absorption, below the Tauc gap or under 0.25 eV in r²SCAN. A nearly gapless cell's index can be a fifth from the others'.", "check_against_measurements": {"summary": "Against measurements on chalcogenide films and glasses, this method's mean error, and its root-mean-square error in a change, were: density 3% low and 4% (32 cases, and 1 with no value); Young's modulus 14% low and 20% (32 cases); index 7% high and 11% (18 cases); dielectric constant κ 4% high and 24% (8 cases, and 2 with no value); Tauc gap 22% low and 29% (27 cases). Over amorphous materials of all sorts, they were 1% high and 2% for 50 bond lengths, and 1% high and 13% for 53 coordination numbers. Between like materials the Tauc gap did no better than predicting no change. There were too few cases to judge dielectric constant κ. No formation energy or thermal conductivity was compared.", "properties": {"density": {"bar": "met", "least_change_taken_as_resolved": "10%"}, "Young's modulus": {"bar": "missed, with an error in a change of 20%, against a bar of 13% and 44% for predicting no change", "least_change_taken_as_resolved": "22%"}, "refractive index": {"bar": "missed, with an error in a change of 11%, against a bar of 3.5% and 22% for predicting no change", "least_change_taken_as_resolved": "13%"}, "mean bond length": {"bar": "missed, with an error in a change of 2.7% among films, against a bar of 2% and 22% for predicting no change", "least_change_taken_as_resolved": "4%"}, "mean coordination number": {"bar": "missed, with an error in a change of 13% (15% among films), against a bar of 10% and 69% for predicting no change", "least_change_taken_as_resolved": "17%"}}, "failed": {"Tauc gap, between like materials": "an error in a change of 29%, against a bar of 9% and 24% for predicting no change"}}, "atoms_in_the_cell": {"As": 11, "Ge": 26, "Sb": 33, "Te": 30}, "density_g_per_cm3": 5.813, "youngs_modulus_gpa": 35.603, "mean_coordination": 3.1, "mean_bond_length_angstrom": 2.728, "formation_energy_ev_per_atom": 0.078, "refractive_index": 5.483, "tauc_gap_ev": 0.223, "bulk_modulus_gpa": 26.364, "shear_modulus_gpa": 13.963, "hse06_gap_between_levels_at_gamma_ev": 0.535, "failures": ["It gave no response to a field. Its gap in r²SCAN is under 0.25 eV, which is too narrow for a finite field."], "structure_from_the_learned_potential": {"cubic_cell_side_angstrom": 14.379, "positions_angstrom": {"As": [[13.992, 5.473, 5.392], [3.324, 9.315, 5.287], [6.112, 13.741, 12.818], [2.807, 9.087, 9.411], [13.961, 4.81, 11.646], [10.375, 7.384, 6.786], [1.641, 7.851, 2.852], [3.001, 3.151, 5.843], [3.631, 0.781, 6.006], [13.967, 9.074, 3.24], [9.941, 0.634, 10.092]], "Ge": [[12.447, 7.405, 5.081], [5.372, 0.292, 10.317], [6.64, 8.169, 11.233], [0.963, 7.474, 9.217], [1.288, 6.096, 7.144], [12.206, 11.226, 5.614], [8.785, 13.328, 3.326], [2.723, 10.471, 7.415], [0.135, 3.837, 13.853], [1.569, 0.486, 9.354], [8.777, 4.871, 1.316], [10.292, 11.764, 1.85], [0.35, 14.227, 11.458], [6.202, 10.92, 9.094], [1.952, 3.867, 7.956], [10.125, 5.165, 3.356], [6.542, 8.833, 7.854], [0.757, 5.615, 3.245], [10.367, 4.43, 9.34], [8.682, 11.9, 6.76], [6.417, 4.346, 1.936], [8.652, 7.754, 8.597], [10.009, 6.33, 12.211], [4.975, 0.886, 3.872], [11.755, 3.372, 2.939], [5.767, 12.771, 0.906]], "Sb": [[5.448, 4.026, 6.49], [0.985, 10.338, 11.974], [5.348, 3.055, 14.227], [6.216, 7.623, 13.991], [8.929, 5.23, 5.8], [11.306, 1.444, 1.053], [11.49, 7.475, 2.59], [4.606, 7.236, 8.7], [13.146, 5.152, 1.499], [3.591, 6.788, 6.008], [12.906, 8.39, 9.936], [1.93, 6.066, 11.29], [3.104, 8.719, 13.219], [12.44, 14.001, 5.395], [8.11, 12.017, 12.367], [14.33, 10.33, 0.297], [7.769, 1.416, 13.218], [3.756, 4.191, 9.931], [12.07, 13.696, 8.943], [2.705, 3.851, 3.004], [1.821, 12.724, 1.157], [12.721, 7.07, 12.524], [6.007, 9.853, 5.425], [12.123, 6.118, 8.338], [11.501, 2.657, 11.005], [0.637, 1.805, 2.854], [13.242, 2.734, 5.01], [10.211, 14.13, 12.631], [1.139, 0.011, 5.053], [5.123, 6.65, 2.302], [14.096, 9.354, 5.889], [6.816, 2.88, 4.17], [0.895, 7.568, 0.282]], "Te": [[10.991, 11.144, 7.974], [3.115, 1.811, 11.312], [6.127, 1.464, 7.458], [12.719, 12.447, 11.421], [2.63, 4.58, 0.094], [6.073, 5.201, 12.551], [7.182, 7.664, 3.915], [7.115, 2.324, 10.607], [6.178, 12.933, 3.878], [7.894, 5.363, 9.326], [10.391, 3.134, 7.066], [9.288, 8.932, 10.895], [5.384, 10.532, 11.514], [10.214, 10.204, 4.096], [3.773, 0.671, 1.505], [4.577, 12.268, 7.61], [14.313, 1.187, 13.772], [0.637, 11.955, 7.768], [10.211, 3.731, 13.595], [8.555, 1.185, 1.925], [12.519, 13.531, 2.607], [3.853, 10.698, 1.005], [7.788, 10.809, 0.642], [9.446, 14.288, 5.734], [2.414, 12.74, 12.225], [11.633, 10.144, 14.154], [7.884, 12.899, 9.234], [1.958, 12.022, 3.905], [9.036, 7.301, 0.234], [14.257, 2.436, 8.554]]}}, "structure_relaxed_by_dft": {"cubic_cell_side_angstrom": 14.448, "positions_angstrom": {"As": [[13.957, 5.682, 5.419], [3.463, 9.243, 5.273], [6.105, 13.792, 12.934], [2.839, 8.984, 9.478], [13.821, 4.954, 11.818], [10.438, 7.727, 6.8], [1.737, 7.949, 2.872], [3.347, 3.164, 5.876], [3.955, 0.802, 6.031], [14.308, 9.451, 3.514], [10.015, 0.622, 10.132]], "Ge": [[12.32, 7.934, 4.209], [5.441, 0.236, 10.377], [6.593, 8.243, 11.318], [0.954, 7.417, 9.118], [1.333, 5.947, 7.103], [12.153, 11.212, 5.747], [9.054, 13.374, 3.473], [2.909, 10.326, 7.445], [0.199, 3.899, 13.906], [1.16, 0.523, 9.442], [8.725, 4.953, 1.215], [10.394, 11.734, 1.852], [0.179, 14.307, 11.679], [6.151, 10.959, 9.179], [1.945, 3.7, 7.93], [10.227, 5.362, 3.142], [6.58, 8.825, 7.931], [0.986, 5.666, 3.443], [10.493, 4.385, 9.103], [8.672, 11.967, 6.872], [6.438, 4.264, 1.909], [8.743, 7.781, 8.633], [9.895, 6.526, 12.201], [5.328, 0.854, 3.964], [11.75, 3.398, 3.121], [5.893, 12.828, 1.032]], "Sb": [[5.783, 4.072, 6.552], [0.745, 10.36, 12.007], [5.334, 2.952, 14.284], [5.996, 7.588, 14.046], [9.006, 5.705, 5.568], [11.277, 1.53, 1.154], [11.76, 7.122, 1.685], [4.658, 7.166, 8.762], [13.515, 4.844, 1.72], [3.695, 6.729, 6.037], [12.977, 8.389, 9.855], [1.785, 6.011, 11.245], [2.734, 8.343, 12.925], [12.566, 13.955, 5.539], [8.107, 12.077, 12.449], [14.422, 10.49, 0.376], [7.74, 1.397, 13.298], [3.734, 4.078, 9.942], [12.131, 13.748, 9.069], [2.855, 3.745, 3.192], [2.043, 12.88, 1.269], [12.646, 7.313, 12.554], [6.104, 9.795, 5.438], [12.153, 6.228, 8.142], [11.645, 2.653, 10.847], [0.653, 1.873, 3.097], [13.33, 2.946, 5.219], [10.19, 14.219, 12.717], [1.318, 0.157, 5.283], [4.991, 6.466, 2.384], [14.025, 9.329, 6.183], [7.097, 2.931, 4.183], [0.679, 7.679, 0.409]], "Te": [[10.97, 11.205, 8.156], [3.021, 1.657, 11.228], [6.316, 1.531, 7.624], [12.628, 12.454, 11.602], [2.669, 4.621, 14.394], [5.994, 5.188, 12.601], [7.129, 7.85, 3.634], [7.112, 2.329, 10.694], [6.429, 12.909, 4.008], [8.08, 5.387, 9.412], [10.199, 3.343, 6.709], [9.302, 9.023, 10.974], [5.301, 10.552, 11.602], [10.369, 10.052, 4.08], [3.986, 0.743, 1.687], [4.441, 12.367, 7.825], [14.275, 1.282, 14.011], [0.659, 11.597, 7.584], [10.19, 3.775, 13.794], [8.55, 1.033, 1.932], [12.497, 13.609, 2.738], [3.993, 10.84, 0.918], [7.838, 10.837, 0.629], [9.649, 14.34, 5.966], [2.28, 12.746, 12.2], [11.684, 10.387, 14.202], [7.877, 12.948, 9.316], [2.023, 12.231, 4.015], [8.852, 7.449, 0.216], [14.08, 2.656, 8.855]]}}, "run_times": ["melt and quench on a learned NEP in LAMMPS, and an anneal on PET-MAD-S 1.6, 6 runs (100 atoms): 1,056 to 1,360 s each on 4 vCPUs (AMD EPYC).", "r²SCAN+rVV10 relaxation in VASP, 6 runs (100 atoms): 733 to 2,396 s each on 16 vCPUs (AMD EPYC).", "a step, with no result, 4 runs: 68 to 120 s each on 16 vCPUs (AMD EPYC).", "r²SCAN+rVV10 elastic constants in VASP, 6 runs (100 atoms): 607 to 1,348 s each on 16 vCPUs (AMD EPYC).", "HSE06 levels in VASP, 4 runs (100 atoms): 201 to 206 s each on 16 vCPUs (AMD EPYC).", "r²SCAN optical spectrum in VASP, 4 runs (100 atoms): 398 to 775 s each on 16 vCPUs (AMD EPYC, Intel Xeon)."]}